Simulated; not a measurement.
{"material": "amorphous SiO₂/largely crystalline HfO₂ with an oxide layer of 75% Ge and 25% Al", "family": "dipole layers between amorphous silica and largely crystalline hafnia", "design": {"dopant": "Ge", "codopant": "Al", "share": 25}, "added_cations_1e14_per_cm2": {"Al": 1.81, "Ge": 5.44}, "method": "Learned potentials made this structure. NEP89 quenched the two films, and PET-MAD relaxed them, and then, with every mass set to 25 u, melted the middle of the stack at 5000 K, held it at 3200 K for 4.5 ps, cooled it to 1400 K in 9 ps and then to 100 K, and relaxed it. r²SCAN at 500 eV (PAW, Γ point, dipole correction) then relaxed it for up to 12 steps, towards 0.12 eV/Å. Atoms tagged 0 stayed where the potentials put them, and those tagged 2 moved as one body. The undoped stacks' and crystalline oxides' values were calculated beforehand in the DFT code, with the same PAW files. A threshold shift is the vacuum step of a blank, which is the same stack with a layer of HfO₂, less this stack's.", "check_against_measurements": "This method missed its check: for six elements, differences between mean shifts were 0.32 V off, where 0.25 was allowed and predicting no change gives 0.44. That supports a large change's direction, and not its size. The other quantities are unchecked. Measured with Al alone, in other stacks: +40 mV for each 10¹⁴/cm² (Suarez-Segovia et al., IEEE Electron Device Letters), and +0.12 V for 0.56 nm of its oxide (Zheng et al., IEEE Transactions on Electron Devices, 2022). No measured shift was compared for Ge.", "limits": "There is no silicon channel, gate metal or fixed charge, and the layer was put at the interface by hand. The potentials have no explicit long-range electrostatics. PET-MAD's energies favour large dipoles more than r²SCAN's do, so it probably exaggerates differences between layers. The slab's free faces can set its gap. The melt's height is fixed by an assumed volume for each oxide, which the added thickness mostly repeats.", "note": "This is one small glass. Its step scatters from glass to glass by 0.6 to 1.2 V, depending on the layer, so only the mean of many is a prediction. A state's shares are as the DFT code divides it among the atoms, and another division would give other shares.", "zero_of_the_shifts": "The blank only adds HfO₂ to HfO₂, which should shift nothing, yet its vacuum step lies 0.26 ± 0.05 V from that of the stack with no layer, for an unknown cause. So the zero of these shifts is unsure by about that much, and those from the blank were mostly more negative than the measured ones.", "threshold_shift_of_all_cells_V": {"mean": 0.017, "standard_error": 0.077, "cells": 126, "mean_from_the_stack_with_no_layer": 0.277}, "r2SCAN": {"vacuum_step_hafnia_less_silica_eV": -0.601, "slab_gap_eV": 3.815, "highest_filled_state_shares": {"O": 0.95, "Si": 0.0, "Hf": 0.05, "Ge": 0.0, "Al": 0.0}, "lowest_empty_state_shares": {"O": 0.61, "Si": 0.04, "Hf": 0.12, "Ge": 0.22, "Al": 0.01}, "threshold_shift_V": -1.253, "largest_force_left_eV_per_angstrom": 0.105, "dopants": {"Al": {"effective_coordination_number": 3.85, "oxygen_bond_angstrom": 1.761, "share_of_its_oxygens_on_Si": 0.5, "share_of_its_oxygens_on_Hf": 0.25}, "Ge": {"effective_coordination_number": 4.11, "oxygen_bond_angstrom": 1.769, "share_of_its_oxygens_on_Si": 0.24, "share_of_its_oxygens_on_Hf": 0.48}}, "Si_O_Si_bridges": 43, "oxygens_on_one_Si": 10, "O_O_bonds": 0}, "structure_from_the_learned_potentials": {"cell_angstrom": [10.5, 10.5, 29.0], "elements": "O O O O O O O O O O Si O O Si O Si O Si Si Si O O Si O Si Si O O O O O O O O O Si Si Si Si O O O O Si Si Si Si O O O O O O Si O Si Si Si O Si Si O O O Si O O O O O O O Hf O O Hf O O O Hf Hf O Hf O Hf Hf Hf Hf O Hf O O Hf O O O Hf Hf Hf O O O O O O O O O O O O Hf Hf O Hf Hf O O O Hf O O Hf O O O O O Hf O O O O O O Hf O O Hf O O O O Hf O O O O Ge O O Ge O Al O O O O Ge Ge Ge O Ge O O O Al", "tags": "00000010100110011001011100111000000101111111001101010010101110101011111111121122221111221121212211222221111222121122121111112121212212212211222211111111111111111111111", "positions_angstrom": [[5.554, 1.892, 6.311], [6.562, 4.452, 5.803], [10.26, 9.547, 7.749], [0.335, 1.472, 8.868], [4.855, 10.169, 7.676], [3.696, 0.195, 5.335], [9.193, 6.981, 12.786], [0.95, 10.071, 5.422], [1.203, 9.339, 13.138], [6.982, 8.707, 7.777], [5.445, 3.518, 6.606], [3.721, 7.421, 13.783], [4.53, 0.578, 11.823], [2.313, 3.588, 6.239], [0.058, 5.784, 8.014], [3.695, 6.686, 9.574], [10.328, 0.254, 15.014], [0.138, 5.9, 6.4], [1.889, 1.726, 8.471], [4.557, 7.342, 12.411], [4.656, 7.613, 8.581], [2.206, 6.76, 8.943], [0.754, 9.462, 14.725], [8.109, 3.889, 9.743], [2.177, 0.62, 5.795], [10.296, 10.442, 9.077], [5.379, 3.428, 11.083], [1.263, 1.23, 12.075], [8.735, 2.148, 11.544], [8.821, 9.131, 5.718], [3.919, 3.954, 6.148], [5.776, 3.847, 8.196], [0.394, 7.495, 6.05], [2.238, 0.575, 7.404], [6.264, 9.827, 5.535], [5.659, 9.982, 11.541], [7.304, 8.705, 6.163], [2.051, 2.238, 13.033], [0.936, 5.849, 9.408], [10.445, 8.096, 15.185], [8.805, 0.142, 9.735], [6.3, 5.679, 10.154], [3.689, 7.381, 11.043], [2.873, 3.716, 10.313], [7.601, 5.665, 6.246], [6.919, 4.729, 9.0], [8.499, 0.58, 11.288], [5.548, 8.614, 12.399], [7.612, 5.646, 7.868], [3.797, 5.024, 9.869], [9.173, 5.46, 5.799], [9.545, 10.278, 12.211], [2.057, 3.175, 7.787], [10.387, 9.056, 6.206], [0.755, 9.838, 10.312], [5.102, 0.3, 6.192], [6.019, 4.84, 11.544], [5.566, 8.991, 8.542], [1.405, 4.387, 10.036], [0.629, 10.241, 11.909], [8.544, 3.715, 11.316], [7.103, 7.134, 5.709], [5.247, 5.87, 12.502], [1.957, 2.213, 5.373], [10.333, 5.96, 12.198], [1.336, 4.87, 5.889], [5.761, 9.538, 10.004], [0.866, 5.891, 13.49], [3.059, 3.147, 11.984], [0.28, 6.565, 10.737], [2.885, 2.16, 9.723], [7.06, 0.211, 11.862], [4.883, 3.109, 18.299], [1.154, 6.948, 20.018], [6.328, 9.041, 18.364], [1.225, 7.278, 22.132], [5.731, 2.638, 13.567], [8.194, 7.022, 20.001], [8.225, 5.912, 23.608], [9.975, 4.612, 23.237], [4.728, 2.028, 22.135], [4.728, 5.909, 23.604], [9.79, 5.519, 19.569], [8.028, 4.513, 20.058], [3.339, 0.614, 15.918], [6.401, 0.179, 17.22], [6.473, 9.861, 23.234], [6.478, 4.616, 23.235], [4.325, 10.426, 17.713], [4.408, 8.315, 18.269], [6.474, 8.389, 21.842], [1.176, 1.595, 19.862], [1.224, 2.027, 22.137], [2.871, 6.733, 18.037], [1.224, 8.718, 23.657], [8.223, 0.659, 23.612], [1.179, 7.889, 18.298], [9.822, 0.533, 19.528], [9.973, 9.863, 23.235], [2.976, 3.138, 21.851], [9.975, 3.139, 21.849], [8.222, 8.718, 23.654], [4.729, 3.469, 23.662], [9.877, 4.457, 11.823], [1.124, 3.283, 13.787], [4.77, 4.613, 19.729], [4.513, 7.799, 16.364], [4.722, 0.659, 23.607], [9.975, 8.388, 21.845], [2.975, 8.39, 21.845], [5.682, 5.586, 15.388], [8.225, 7.277, 22.13], [2.876, 5.383, 19.528], [8.541, 2.004, 19.995], [4.724, 7.277, 22.131], [2.976, 4.612, 23.237], [8.423, 9.716, 19.869], [1.226, 5.908, 23.606], [4.853, 7.156, 19.879], [6.482, 5.772, 19.526], [7.081, 6.738, 17.7], [2.286, 1.446, 17.453], [8.406, 8.439, 18.434], [1.038, 4.439, 19.499], [8.226, 3.47, 23.662], [5.377, 0.217, 15.343], [9.972, 5.86, 21.65], [6.717, 1.808, 18.298], [8.225, 2.026, 22.137], [2.681, 9.162, 19.092], [1.224, 3.466, 23.665], [2.968, 0.611, 21.651], [9.453, 3.943, 18.169], [2.975, 5.862, 21.651], [9.971, 0.61, 21.652], [2.9, 0.661, 19.336], [4.725, 8.717, 23.658], [6.472, 0.611, 21.651], [0.933, 3.117, 17.853], [0.774, 4.217, 16.237], [1.222, 0.658, 23.609], [6.477, 5.861, 21.647], [6.478, 3.14, 21.848], [2.974, 9.864, 23.235], [9.963, 1.542, 17.609], [4.415, 1.843, 19.811], [4.851, 2.429, 16.332], [8.277, 9.941, 16.965], [7.116, 6.381, 15.978], [7.51, 7.904, 15.079], [3.01, 5.236, 15.268], [9.06, 7.226, 14.514], [3.003, 1.525, 14.132], [4.762, 2.246, 12.179], [8.679, 5.711, 15.402], [9.922, 6.895, 18.044], [2.091, 9.56, 15.671], [10.484, 9.439, 18.4], [4.179, 6.53, 15.218], [7.955, 3.161, 18.782], [1.428, 4.734, 14.716], [6.609, 4.217, 18.06], [6.009, 1.906, 15.049], [2.981, 3.835, 18.134], [7.612, 1.593, 15.726], [7.427, 4.452, 12.231], [9.19, 0.772, 16.202]]}, "structure_after_r2SCAN": {"cell_angstrom": [10.5, 10.5, 29.0], "elements": "O O O O O O O O O O Si O O Si O Si O Si Si Si O O Si O Si Si O O O O O O O O O Si Si Si Si O O O O Si Si Si Si O O O O O O Si O Si Si Si O Si Si O O O Si O O O O O O O Hf O O Hf O O O Hf Hf O Hf O Hf Hf Hf Hf O Hf O O Hf O O O Hf Hf Hf O O O O O O O O O O O O Hf Hf O Hf Hf O O O Hf O O Hf O O O O O Hf O O O O O O Hf O O Hf O O O O Hf O O O O Ge O O Ge O Al O O O O Ge Ge Ge O Ge O O O Al", "tags": "00000010100110011001011100111000000101111111001101010010101110101011111111121122221111221121212211222221111222121122121111112121212212212211222211111111111111111111111", "positions_angstrom": [[5.554, 1.892, 6.311], [6.562, 4.452, 5.803], [10.26, 9.547, 7.749], [0.335, 1.472, 8.868], [4.855, 10.169, 7.676], [3.696, 0.195, 5.335], [9.042, 7.031, 12.668], [0.95, 10.071, 5.422], [1.091, 9.366, 13.139], [6.982, 8.707, 7.777], [5.445, 3.518, 6.606], [3.522, 7.382, 13.66], [4.44, 0.579, 11.738], [2.313, 3.588, 6.239], [0.058, 5.784, 8.014], [3.645, 6.726, 9.53], [10.03, 0.246, 14.902], [0.138, 5.9, 6.4], [1.889, 1.726, 8.471], [4.461, 7.366, 12.361], [4.656, 7.613, 8.581], [2.161, 6.821, 8.905], [0.506, 9.484, 14.682], [8.055, 3.825, 9.726], [2.177, 0.62, 5.795], [10.296, 10.442, 9.077], [5.194, 3.466, 11.022], [1.113, 1.238, 11.958], [8.719, 2.13, 11.553], [8.821, 9.131, 5.718], [3.919, 3.954, 6.148], [5.776, 3.847, 8.196], [0.394, 7.495, 6.05], [2.238, 0.575, 7.404], [6.264, 9.827, 5.535], [5.595, 9.994, 11.527], [7.304, 8.705, 6.163], [1.859, 2.27, 12.923], [0.918, 5.888, 9.394], [10.223, 8.094, 15.117], [8.787, 0.17, 9.7], [6.305, 5.67, 10.153], [3.618, 7.429, 10.987], [2.865, 3.759, 10.274], [7.601, 5.665, 6.246], [6.919, 4.729, 9.0], [8.437, 0.574, 11.252], [5.441, 8.648, 12.411], [7.612, 5.646, 7.868], [3.764, 5.075, 9.796], [9.173, 5.46, 5.799], [9.45, 10.212, 12.152], [2.057, 3.175, 7.787], [10.387, 9.056, 6.206], [0.72, 9.79, 10.294], [5.102, 0.3, 6.192], [5.928, 4.83, 11.516], [5.566, 8.991, 8.542], [1.394, 4.434, 10.025], [0.537, 10.221, 11.875], [8.468, 3.684, 11.303], [7.103, 7.134, 5.709], [5.184, 5.91, 12.438], [1.957, 2.213, 5.373], [10.205, 6.019, 12.118], [1.336, 4.87, 5.889], [5.766, 9.513, 10.008], [0.711, 5.942, 13.416], [2.916, 3.177, 11.941], [0.222, 6.615, 10.686], [2.892, 2.185, 9.706], [6.986, 0.251, 11.833], [4.44, 3.201, 18.144], [0.732, 7.044, 19.777], [5.935, 9.019, 18.167], [0.773, 7.373, 21.917], [5.488, 2.687, 13.489], [7.774, 7.118, 19.804], [7.773, 6.007, 23.393], [9.524, 4.708, 23.022], [4.276, 2.124, 21.92], [4.276, 6.004, 23.389], [9.38, 5.607, 19.363], [7.598, 4.61, 19.858], [3.036, 0.692, 15.834], [6.057, 0.222, 17.158], [6.022, 9.956, 23.019], [6.026, 4.711, 23.02], [3.975, 10.491, 17.606], [3.98, 8.382, 18.071], [6.022, 8.484, 21.627], [0.755, 1.695, 19.662], [0.772, 2.122, 21.921], [2.446, 6.818, 17.793], [0.772, 8.813, 23.442], [7.771, 0.754, 23.397], [0.762, 7.979, 18.021], [9.38, 0.614, 19.336], [9.521, 9.958, 23.02], [2.524, 3.233, 21.636], [9.524, 3.234, 21.634], [7.77, 8.813, 23.439], [4.277, 3.564, 23.446], [9.759, 4.519, 11.742], [0.896, 3.296, 13.652], [4.348, 4.714, 19.535], [4.253, 7.74, 16.23], [4.27, 0.754, 23.392], [9.524, 8.483, 21.63], [2.523, 8.485, 21.63], [5.459, 5.549, 15.206], [7.773, 7.372, 21.915], [2.451, 5.508, 19.324], [8.132, 2.109, 19.786], [4.272, 7.372, 21.915], [2.524, 4.708, 23.022], [7.936, 9.847, 19.622], [0.774, 6.003, 23.39], [4.381, 7.23, 19.67], [6.062, 5.861, 19.321], [6.789, 6.749, 17.505], [1.951, 1.544, 17.31], [8.025, 8.492, 18.241], [0.619, 4.53, 19.33], [7.774, 3.565, 23.447], [5.095, 0.292, 15.277], [9.521, 5.955, 21.434], [6.282, 1.908, 18.162], [7.774, 2.121, 21.922], [2.238, 9.242, 18.869], [0.773, 3.562, 23.45], [2.516, 0.706, 21.436], [9.045, 4.013, 17.975], [2.523, 5.957, 21.436], [9.519, 0.706, 21.437], [2.474, 0.72, 19.195], [4.273, 8.812, 23.443], [6.02, 0.706, 21.436], [0.539, 3.18, 17.727], [0.448, 4.268, 16.087], [0.77, 0.753, 23.394], [6.025, 5.956, 21.432], [6.026, 3.235, 21.633], [2.522, 9.959, 23.02], [9.613, 1.586, 17.428], [3.98, 1.93, 19.639], [4.449, 2.513, 16.172], [7.897, 9.989, 16.754], [6.878, 6.359, 15.803], [7.276, 7.895, 14.922], [2.812, 5.151, 15.118], [8.842, 7.24, 14.395], [2.767, 1.519, 14.017], [4.583, 2.252, 12.097], [8.443, 5.7, 15.221], [9.523, 6.951, 17.823], [1.784, 9.589, 15.703], [10.043, 9.492, 18.252], [3.946, 6.471, 15.09], [7.527, 3.266, 18.585], [1.198, 4.73, 14.607], [6.172, 4.301, 17.862], [5.704, 1.991, 14.993], [2.558, 3.943, 17.969], [7.317, 1.734, 15.624], [7.302, 4.352, 12.21], [8.84, 0.816, 16.031]]}, "run_times": ["melt and quench of 2 cells with the learned potential PET-MAD, 64 runs (167 atoms): 1,915 to 5,042 s each on 4 vCPUs (AMD EPYC, Intel Xeon).", "r²SCAN relaxation, 128 runs (167 atoms): 102 to 1,306 s each on 16 vCPUs (AMD EPYC, Intel Xeon).", "HSE06 single point, 4 runs (167 atoms): 376 to 426 s each on 16 vCPUs (AMD EPYC)."]}